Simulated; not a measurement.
{"formula": "Zr2ON2", "space_group": "P1", "property": "point defect", "of": {"defect": "interstitial N"}, "method": {"name": "HSE06 supercell at one k-point, with the atoms held where r²SCAN left them after a search in PBEsol, and corrected for its size", "program": "VASP 6.6.1, with our DFT code for the band gap and the permittivities, and pydefect 0.10.1 for the correction"}, "notes": ["Charges from +3 to −3 were calculated, in a supercell of 80 atoms whose images lie 10.1 Å apart. There, at one mean-value k-point, away from Γ, VASP relaxed 33 defect structures with PBEsol, and then, with r²SCAN, the best at each charge that the defect held. A relaxation stops, often at its first step in the second functional, once it is predicted to gain under 4 meV more in the first or 8 meV in the second, and that gain is counted. One that runs out of steps may have up to 50 meV left. The size correction (after Kumagai and Oba) uses a static permittivity of 26 to 30 by axis.", "VASP then ran HSE06 on six of the defect's structures and on the perfect cell, with the atoms held. Those are the states that were stable in r²SCAN or might become so, and the hybrid hasn't tested any other charge. The valence-band top is the perfect cell's highest level, moved by r²SCAN's step from its k-point to the true top, and the gap of 2.6 eV is HSE06's by our DFT code.", "The search stops at a charge of +3, though the defect has more electrons to lose. So a level may be missing where the Fermi level is low.", "Each charge's spin was chosen at a k-point that splits degenerate levels, and in PBEsol unless another came close there, so a higher one may be the true one. Only its likeliest places were calculated, so a lower one may have been missed. Only the nearest neighbours are listed, so longer bonds may be left out.", "The remaining notes are on the crystal's structure and ground state.", "The gap in r²SCAN is typically 20 to 30% too narrow, by our tests."], "caution": "Some of these results are doubtful; see the notes after them.", "structure": {"cell": {"a": 8.784, "b": 8.788, "c": 8.79, "alpha": 109.63, "beta": 109.41, "gamma": 109.35}, "sites": [["Zr", "1a", 0, 0, 0], ["Zr", "1a", 0.0012, 0.4944, 0.5106], ["Zr", "1a", 0.0302, 0.2719, 0.8198], ["Zr", "1a", 0.21, 0.2385, 0.5383], ["Zr", "1a", 0.2387, 0.0142, 0.7858], ["Zr", "1a", 0.2442, 0.5279, 0.2992], ["Zr", "1a", 0.2882, 0.8159, 0.0389], ["Zr", "1a", 0.4627, 0.7696, 0.749], ["Zr", "1a", 0.4892, 0.0564, 0.5672], ["Zr", "1a", 0.5119, 0.5708, 0.0764], ["Zr", "1a", 0.529, 0.2729, 0.3287], ["Zr", "1a", 0.7157, 0.7443, 0.5426], ["Zr", "1a", 0.7391, 0.5291, 0.7797], ["Zr", "1a", 0.7413, 0.0186, 0.2923], ["Zr", "1a", 0.7876, 0.3154, 0.0439], ["Zr", "1a", 0.9616, 0.7697, 0.2564], ["O", "1a", 0.0242, 0.7512, 0.0315], ["O", "1a", 0.2342, 0.5567, 0.0456], ["O", "1a", 0.2908, 0.3005, 0.824], ["O", "1a", 0.4725, 0.4809, 0.2714], ["O", "1a", 0.5227, 0.0641, 0.8366], ["O", "1a", 0.7342, 0.2477, 0.2363], ["O", "1a", 0.7813, 0.2852, 0.7797], ["O", "1a", 0.9894, 0.0372, 0.2551], ["N", "1a", 0.0071, 0.2542, 0.0601], ["N", "1a", 0.0186, 0.5684, 0.2999], ["N", "1a", 0.2052, 0.7559, 0.7557], ["N", "1a", 0.2159, 0.9833, 0.5178], ["N", "1a", 0.2618, 0.49, 0.5256], ["N", "1a", 0.2816, 0.0721, 0.0606], ["N", "1a", 0.4769, 0.3012, 0.5524], ["N", "1a", 0.4851, 0.7976, 0.5154], ["N", "1a", 0.5129, 0.0191, 0.324], ["N", "1a", 0.5205, 0.7866, 0.0185], ["N", "1a", 0.7003, 0.5104, 0.012], ["N", "1a", 0.72, 0.7672, 0.8053], ["N", "1a", 0.7611, 0.7989, 0.3323], ["N", "1a", 0.7878, 0.5335, 0.556], ["N", "1a", 0.974, 0.2637, 0.5613], ["N", "1a", 0.9777, 0.9957, 0.742]], "relaxed_in": "r²SCAN", "starting_structure": "a calculated one from the Materials Project"}, "values": {"host_band_gap_eV": 2.65, "stable_charges": null, "transition_levels": [{"charges": "+3/+2", "above_valence_band_eV": null, "below_conduction_band_eV": null}, {"charges": "+2/+1", "above_valence_band_eV": null, "below_conduction_band_eV": null}, {"charges": "+1/0", "above_valence_band_eV": null, "below_conduction_band_eV": null}, {"charges": "0/-1", "above_valence_band_eV": null, "below_conduction_band_eV": null}, {"charges": "-1/-3", "above_valence_band_eV": null, "below_conduction_band_eV": null}]}, "ground_state": {"method": "r²SCAN", "program": "our DFT code", "energy_above_hull_meV_per_atom": 0, "magnetic_order": "none"}, "notes_on_the_results": {"notes": ["As the Fermi level rises through the gap, the defect's charge seems to go from +3 to +2, then +1, then 0, then −1, then −3. (+3/+2) isn't settled, and came out 0.67 eV above the valence-band top and 1.98 eV below the conduction-band bottom. (+2/+1) isn't settled, and came out 0.78 eV above the valence-band top and 1.87 eV below the conduction-band bottom. (+1/0) isn't settled, and came out 1.35 eV above the valence-band top and 1.30 eV below the conduction-band bottom. (0/−1) isn't settled, and came out 1.49 eV above the valence-band top and 1.16 eV below the conduction-band bottom. (−1/−3) isn't settled: at a charge of −2, its hole might trap itself in so polar a crystal, and no distortion that would trap it was calculated. Whatever that state's energy, the charges −1 and −3 cross 1.67 eV above the valence-band top and 0.98 eV below the conduction-band bottom. The charge of −1 may not be stable at all, since the state at a charge of −2 may lie lower.", "Counting from the valence-band top, the study from r²SCAN's energies, in the same gap, has (+3/+2) at 0.52 eV; (+2/+1) at 0.83 eV; (+1/0) at 1.35 eV; (0/−1) at 1.50 eV; (−1/−3) unsettled at 1.56 eV.", "At a charge of −3, it has 4 Zr at 2.09 to 2.12 Å and 2 O at 2.49 to 2.54 Å. At a charge of −1, it has 1 N at 1.39 Å. At a charge of 0, with one unpaired electron and 73% of the atoms' spin on two N, it has 1 N at 1.33 Å. At a charge of +1, it has 1 N at 1.26 Å. At a charge of +2, with one unpaired electron and 66% of the atoms' spin on two N, it has 1 N at 1.20 Å.", "At a charge of +2, HSE06 leaves a force of 1.8 eV/Å, net of any in the perfect cell, on an atom, so that state might gain up to some tenths of an eV by relaxing.", "HSE06 often makes so wide a gap too narrow, by a few tenths of an eV or, in the widest, by over 2 eV, so levels may lie further from one edge or both than is given, and one just inside the true gap may be missed.", "Another form of this crystal is 2 meV per atom lower, so this one may be unstable to a distortion that this supercell can't hold."], "on_the_method": {"known_error": "This sort of defect wasn't checked systematically, but donors' levels deeper than 0.1 eV were 0.3 eV from measured ones on average, and anion vacancies' 0.5 eV."}}, "run_times": {"this_property": ["Our DFT code, r²SCAN single point (40 atoms, 3×3×3 k-mesh): 23 s on 16 vCPUs (Intel Xeon).", "Our DFT code, HSE06 single point with band energies (40 atoms, 3×3×3 k-mesh, bands at 2 k-points): 7.7 min on 32 vCPUs (Intel Xeon).", "Our DFT code, r²SCAN single point with band energies (40 atoms, 48 k-points, bands at 4 k-points): 19 s on 16 vCPUs (Intel Xeon).", "Our DFT code, r²SCAN DFPT Γ-point phonons, permittivity and Born charges with their ground state (40 atoms, 3×3×3 k-mesh, further k-points of its own for the field's response): 8.4 min on 16 vCPUs (Intel Xeon).", "pydefect, finite-size charge corrections, 41 runs: 2 to 3 s each on 4 vCPUs, summing to 89 s.", "Its runs, timed or not, include those on the perfect crystal, and the semilocal search for the defect's structures."]}}